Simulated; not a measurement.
{"formula": "NH4AlBr4", "space_group": "I4_1/a", "property": "refractive index and optical absorption", "method": {"name": "r²SCAN+rVV10 by independent particles, moved to HSE06's gap, without excitons, local fields, phonons or spin–orbit coupling", "program": "dft", "known_error": "In our tests on three crystals of molecules or rare-gas atoms the refractive index was 6 to 9% too high, partly because their relaxed cells are denser than the measured ones."}, "notes": ["The onsets rest on HSE06's gap, which is too narrow in such crystals, and leave out excitons, which lower a real edge and so take back much of that error, or reverse it. In our two tests, that gap lay 0.3 and 0.4 eV above the measured edge of absorption.", "The remaining notes are on the crystal's structure and ground state.", "In a crystal of molecules, the gap in r²SCAN+rVV10 was typically 35 to 45% narrower than by G₀W₀ in our tests."], "caution": "The crystal's structure or ground state is in some doubt; see the notes after the results.", "values": {"refractive_index_at_long_wavelengths": 1.72, "electronic_permittivity": 2.95, "refractive_index_at_589_nm": 1.74, "refractive_index_at_589_nm_by_polarisation": {"across c": 1.75, "along c": 1.73}, "birefringence_at_long_wavelengths": 0.022, "birefringence_at_589_nm": 0.024, "abbe_number": 38, "onset_of_direct_absorption_at_1_per_μm_eV": 5.4, "onset_above_band_gap_eV": 0.15, "onset_of_direct_absorption_at_10_per_μm_eV": 6.19, "direct_absorption_at_589_nm_per_μm": 0, "efficiency_of_an_ideal_solar_cell_0.5_μm_thick_by_direct_absorption_percent": 0.0}, "structure": {"origin_choice": 2, "cell": {"a": 6.994, "c": 16.636}, "sites": [["N", "4a", 0, 0.25, 0.125], ["H", "16f", 0.0862, 0.1654, 0.0899], ["Al", "4b", 0, 0.25, 0.625], ["Br", "16f", 0.1249, 0.4909, 0.7046]], "relaxed_in": "r²SCAN+rVV10", "starting_structure": "a calculated one, made by putting other elements into a structure from the Materials Project or the Crystallography Open Database and relaxing it with the learned potential PET-OMat"}, "ground_state": {"method": "r²SCAN+rVV10", "program": "dft", "energy_above_hull_meV_per_atom": 0, "magnetic_order": "none"}, "notes_on_the_results": {"notes": ["Every transition is moved up by 0.65 eV, which makes the least direct gap 5.27 eV, as in HSE06. That is also its band gap, to within 0.02 eV.", "The transition across r²SCAN+rVV10's least direct gap, at Γ, is allowed: its Kane energy 2|p|²/m is 1.65 eV, as a mean over polarisations (2.5 across c and 0.00 along c). That is summed over the 2 transitions within about 0.03 eV of the lowest.", "Some polarisation reaches 1 per μm at 5.32 eV, and at 5.72 eV all of them do, a spread of 0.39 eV. By axis, it is first reached at 5.32 eV across c and 5.72 eV along c.", "Up to 12 eV, the mean ε₂, smoothed by 0.1 eV, has a peak of 5.5 at 8.6 eV.", "The remaining notes are on the crystal's structure and ground state.", "The crystal's relaxation moved far from the starting structure."]}, "run_times": {"this_property": ["HSE06 single point with band energies (20 atoms, 16 k-points, bands at 3 k-points): 18 s on 16 vCPUs (Intel Xeon).", "r²SCAN+rVV10 single point with independent-particle optics (20 atoms, 4×4×4 k-mesh, 118 bands, k·p interpolation between the k-points): 2.3 min on 4 vCPUs (Intel Xeon).", "r²SCAN+rVV10 single point with independent-particle optics (20 atoms, 4×4×4 k-mesh, 1 k-point for the optics, 46 empty bands): 86 s on 4 vCPUs (Intel Xeon).", "Together these used 20 vCPU-minutes."]}}